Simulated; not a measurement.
{"formula": "BiB3O6", "space_group": "P2_1/c", "property": "effective masses", "method": {"name": "r²SCAN without spin–orbit coupling or phonons, as the bare bands' conductivity masses, averaged over each edge's carriers at 300 K", "program": "The DFT code and BoltzTraP2 26.3.1", "known_error": "Without spin–orbit coupling, masses in compounds of Tl, Pb, Bi, Po or At can be far off, and in our tests on two lead chalcogenides were about four times the measured ones or more."}, "notes": ["A carrier's mass is the harmonic mean over directions.", "The distance to the next band is the least at one k-point, among the states within 0.1 eV of the edge.", "Spin–orbit coupling on its heavy atoms can change the masses markedly.", "Coordinates of k are in the reciprocal axes of the conventional cell.", "The remaining notes are on the crystal's structure and ground state.", "With spin–orbit coupling a gap in r²SCAN is usually too narrow, so it needn't be nearer the real one than the gap without."], "caution": "Some of these results are doubtful; see the notes after them.", "values": {"electron_mass_mₑ": 2.9, "electron_masses_by_direction_mₑ": {"along b": 2.2, "along [101]": 2.5, "at 28° from [10−1]": 5.5}, "electron_density_of_states_mass_mₑ": 3.2, "effective_density_of_conduction_states_at_300_K_per_cm3": 1.4e+20, "conduction_bottom_at": "zone-boundary point k = (0.5, 0, 0)", "distance_to_the_next_conduction_band_eV": 0.1, "hole_mass_mₑ": 2.7, "hole_masses_by_direction_mₑ": {"at 15° from [10−1]": 2.3, "at 14° from [101]": 2.8, "along b": 3.1}, "hole_density_of_states_mass_mₑ": 4.7, "effective_density_of_valence_states_at_300_K_per_cm3": 2.5e+20, "valence_top_at": "zone-boundary point k = (0.5, 0, 0)", "distance_to_the_next_valence_band_eV": 0.0}, "structure": {"cell": {"a": 4.263, "b": 11.713, "c": 7.278, "beta": 91.02}, "sites": [["Bi", "4e", 0.1609, 0.1149, 0.3695], ["B", "4e", 0.2, 0.0926, 0.8687], ["B", "4e", 0.3105, 0.6253, 0.4348], ["B", "4e", 0.319, 0.6614, 0.7941], ["O", "4e", 0.1481, 0.6266, 0.6173], ["O", "4e", 0.1929, 0.5296, 0.3215], ["O", "4e", 0.2117, 0.7223, 0.3246], ["O", "4e", 0.2288, 0.5795, 0.9389], ["O", "4e", 0.3441, 0.1581, 0.7258], ["O", "4e", 0.3559, 0.1162, 0.0411]], "relaxed_in": "r²SCAN", "starting_structure": "a calculated one from the Materials Project"}, "ground_state": {"method": "r²SCAN", "program": "dft", "energy_above_hull_meV_per_atom": 0, "magnetic_order": "none"}, "notes_on_the_results": {"notes": ["HSE06 puts the valence top at zone-boundary point k = (0, 0.5, 0.5), so the holes' masses may differ from these.", "The remaining notes are on the crystal's structure and ground state.", "Without spin–orbit coupling, a wide gap in r²SCAN of an oxide of Bi is typically within about 10% of the measured edge of absorption."]}, "run_times": {"this_property": ["r²SCAN single point with band energies, 6 runs (40 atoms, 24 k-points): from 9 s (bands at 50 k-points) to 49 s (bands at 320 k-points) on 16 vCPUs (AMD EPYC), summing to 3.5 min.", "r²SCAN single point with band energies (40 atoms, 24 k-points, bands at 2 k-points): 30 s on 4 vCPUs (AMD EPYC).", "BoltzTraP2, band interpolation and Boltzmann transport (40 atoms, 8 bands, 747 irreducible k-points): 28 s on 4 vCPUs (AMD EPYC).", "Together these used 60 vCPU-minutes."]}}